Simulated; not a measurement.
{"formula": "PbSnTe2", "space_group": "P4/mmm", "property": "core-level shift in X-ray photoemission", "of": {"line": "Pb 4f", "reference": "lead, in space group 225"}, "method": {"name": "r²SCAN without spin–orbit coupling, with a core electron taken out of one atom in a supercell of 32 atoms, and the valence electrons relaxed (ΔSCF). Our own script subtracts the reference crystal's result", "program": "VASP 6.6.1, with our DFT code and pydefect 0.10.1 for a charged supercell's images", "known_error": "In our tests on 31 lines of mostly covalent crystals with a gap and no oxygen or halogen, it missed the measured shifts by 0.3 eV on average, usually too high, and by about 0.9 in diamond, AlN and ZnS, while in ionic oxides most shifts were about 1 eV too high."}, "notes": ["The hole leaves the supercell charged. The screening part includes a correction of +0.06 eV for its periodic images, with the electrons' permittivity of 35.4 to 35.8 that our DFT code gives in r²SCAN.", "Counted from the valence band's top, as the known error's measurements of such crystals are too, a shift tells as much of that top as of the atom's charge. Counted from the Fermi level, as most spectra are, the line would lie higher by up to that top's real distance from the conduction band. The top is r²SCAN's, whose error differs between kinds of state, so a small shift between two crystals with unlike tops may be the functional's.", "If the valence band's top is mainly of the p states of Te, spin–orbit coupling would raise it, and the shift with it, by tenths of an eV.", "A positive shift is a higher binding energy than the reference's. The initial-state part is from the level's depth in the ground state, and the screening part is positive where the hole is screened less well than in the reference. Satellites, vibrations and surfaces are left out.", "The level's depth is from the crystal's own cell, and the screening part from two runs of the supercell with the same settings, with the hole and without. There the hole's atom is a species of its own, and the others may have softer PAW files.", "The reference was calculated at its measured structure.", "The remaining notes are on the crystal's structure and ground state.", "Without spin–orbit coupling, the gap in r²SCAN+rVV10 of a compound of Pb, Bi or Po can be far wider than the real one, as it is in PbTe and Bi₂Te₃.", "With spin–orbit coupling a gap in r²SCAN+rVV10 is usually too narrow, so it needn't be nearer the real one than the gap without."], "caution": "Some of these results are doubtful; see the notes after them.", "values": {"binding_energy_from_the_valence_band_top_eV": 137.74, "binding_energy_shift_eV": 0.84, "initial_state_part_eV": 0.39, "screening_part_eV": 0.44, "counted_from": "the valence band's top", "reference_counted_from": "the Fermi level"}, "structure": {"cell": {"a": 4.537, "c": 6.414}, "sites": [["Pb", "1a", 0, 0, 0], ["Sn", "1d", 0.5, 0.5, 0.5], ["Te", "1b", 0, 0, 0.5], ["Te", "1c", 0.5, 0.5, 0]], "relaxed_in": "r²SCAN+rVV10", "starting_structure": "an ordered model of a disordered alloy, made by putting other elements into a structure from the Materials Project or the Crystallography Open Database and relaxing it with the learned potential PET-OMat"}, "ground_state": {"method": "r²SCAN+rVV10", "program": "our DFT code", "energy_above_hull_meV_per_atom": 8, "magnetic_order": "none"}, "notes_on_the_results": {"notes": ["In r²SCAN, whose gaps are usually too narrow, the hole pulls an empty level down to the valence band, and 0.3 electrons fall into it. That makes the energy less sure than usual. If a real hole does so too, its line has satellites, and this is the energy of its best screened part."]}, "run_times": {"this_property": ["Our DFT code, r²SCAN DFPT permittivity and Born charges with their ground state (4 atoms, 256 k-points, 1,372-point k-mesh for the density and further k-points of its own for the field's response): 3.1 min on 4 vCPUs (AMD EPYC).", "pydefect, image-charge correction: 2 s on 4 vCPUs (AMD EPYC).", "Its runs, timed or not, include those on its reference."]}}